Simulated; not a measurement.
{"formula": "BaPt2Zn3", "space_group": "Cmcm", "property": "optical response and colour of a metal", "method": {"name": "r²SCAN", "program": "dft", "known_error": "In our tests on 21 metals, its reflectance near 633 nm missed the measured one by 4 percentage points in the median, but by 19 to 28 in copper, TiN and AuAl₂, and in an earlier test by 38 in VN."}, "notes": ["The spectrum is that of independent particles, without local fields or spin–orbit coupling. The free electrons' damping isn't calculated, but taken as 0.1 eV. The transitions between bands are smeared by 0.1 eV, and their lifetimes, which would smooth peaks and dips, are left out.", "A reflectance is a flat surface's at normal incidence, and the colour is that of its mirror reflection in daylight. They and ε are means over polarisations. The film is free-standing and has that mean ε, and the sunlight is AM1.5G. The sphere is far smaller than the wavelength, and a value for a range is a mean over photon energy.", "The lowest plasmon is taken as the first energy at which ε₁ rises through zero with an ε₂ under 2, or under 5 if that zero is sharp. The strongest peak of energy loss can lie far higher. Over 8 eV ε₁ often grazes zero, so the plasmon can be many eV wide, and another zero could have counted. Its energy hasn't been tested against measurement."], "structure": {"cell": {"a": 10.441, "b": 8.095, "c": 5.624}, "sites": [["Ba", "4c", 0, 0.1635, 0.25], ["Pt", "8e", 0.2988, 0, 0], ["Zn", "4c", 0, 0.5758, 0.25], ["Zn", "8g", 0.1954, 0.7726, 0.25]], "relaxed_in": "r²SCAN", "starting_structure": "a calculated one from the Alexandria database"}, "values": {"unscreened_plasma_energy_of_free_electrons_eV": 3.3, "least_unscreened_plasma_energy_over_polarisations_eV": 2.76, "polarisation_of_plasmon_and_onset": "along b", "lowest_plasmon_eV": 10.9, "interband_onset_eV": null, "reflectance_percent": {"450 nm": 50, "550 nm": 60, "633 nm": 60, "650 nm": 60}, "permittivity_at_633_nm": {"ε1": -5.7, "ε2": 18}, "interband_ε2": {"0.5 eV": 65, "0.75 eV": 64, "1 eV": 34, "1.25 eV": 25, "1.5 eV": 22, "2 eV": 17, "3 eV": 8.6, "5 eV": 5.8}, "plasmonic_quality_−ε1/ε2_at_633_nm": 0.32, "colour_CIELAB": {"L*": 81, "a*": -1, "b*": 7, "C*": 7}, "sunlight_absorbed_by_an_opaque_piece_percent": 40, "daylight_through_a_10_nm_film_percent": 31, "width_of_hyperbolic_range_eV": 0.0, "absorption_of_a_small_sphere_in_water_um2_per_um3": {"400 to 700 nm": 22, "700 to 1350 nm": 5.3}, "mean_interband_ε2_from_800_to_2500_nm": 41}, "ground_state": {"method": "r²SCAN", "program": "dft", "energy_above_hull_meV_per_atom": 0, "magnetic_order": "none"}, "notes_on_the_results": {"notes": ["The free electrons' plasma energy is 3.30 eV (3.5 along a, 3.6 along b and 2.8 along c). The plasmon is given for light polarised along b, where the crystal conducts best. That polarisation's ε₁ first rises through zero at 0.45 eV, but with an ε₂ of 115 that is too damped to count as a plasmon. The lowest zero that is sharp, or has little loss, is the plasmon at 10.90 eV.", "For light polarised along b, the ε₂ of the transitions between bands is already over 1 at 0.3 eV, the lowest energy that is looked at, so no onset is given. A clear window, in which it stays under 1 just above the plasmon, is looked for only where the plasmon lies under 5 eV.", "At 633 nm, by axis, ε is −4.2 + 14i along a, −15 + 17i along b and 2.5 + 21i along c. Depending on the polarisation, it reflects 55% along a, 72% along b and 53% along c, a contrast of 19 points.", "The absorption of a small sphere of it in water has no strong, clear peak between 0.5 and 5 eV, but rises to 69 μm² per μm³ by 5 eV. The sphere's plasmon needs ε₁ near −3.5 and a small ε₂.", "From 6.28 eV to 8 eV, the highest that is looked at, ε₁ is negative for one polarisation and positive for another, and that is the widest of several such stretches. But to count as hyperbolic it has to be larger in size than ε₂ in both, and no such range is 0.05 eV wide. Within that stretch it comes nearest at 7.52 eV, where ε is 0.66 + 3.6i along a, 0.51 + 3.0i along b and −1.1 + 3.7i along c."]}, "run_times": {"this_property": ["r²SCAN single point with independent-particle optics (12 atoms, 240 k-points, 120-point k-mesh for the optics, 183 bands, k·p interpolation between the k-points): 2.2 min on 4 vCPUs (AMD EPYC)."]}}